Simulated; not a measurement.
{"formula": "CrNiAs", "space_group": "P-62m", "property": "plasma frequency and Fermi velocity", "method": {"name": "r²SCAN", "program": "The DFT code and BoltzTraP2 26.3.1", "known_error": "In our tests on 28 metals, its plasma frequencies missed the measured ones by 13% in the median and were mostly too high, most of all in the magnets Fe and FeSn, at 1.7 and 2.6 times the measured."}, "notes": ["BoltzTraP2 interpolated the bands from 160 irreducible k-points. The sums over the Fermi surface are at 300 K, without spin–orbit coupling. The plasma frequency is Drude's, unscreened. All electrons are taken to have one mean free path λ, which isn't calculated. Correlations that make electrons heavier are left out.", "These are the figures of the magnetic order that is given, and can change much with that order.", "The remaining notes are on the crystal's structure and ground state.", "r²SCAN can give a metal moments that are too large, or that the real one lacks, and can choose the wrong order.", "r²SCAN's large moments on Cr made several metals' volumes over 5% too large in our tests."], "structure": {"cell": {"a": 6.203, "c": 3.639}, "sites": [["Cr", "3f", 0.4064, 0, 0], ["Ni", "3g", 0.746, 0, 0.5], ["As", "1a", 0, 0, 0], ["As", "2d", "1/3", "2/3", 0.5]], "relaxed_in": "r²SCAN", "starting_structure": "a measured one from the Crystallography Open Database"}, "values": {"plasma_frequency_eV": 2.11, "rms_fermi_velocity_1e5_m_per_s": 3.0, "resistivity_times_mean_free_path_1e-16_ohm_m2": 36.8, "lowest_plasma_frequency_eV": 2.07, "highest_plasma_frequency_eV": 2.12, "resistivity_times_mean_free_path_along_best_axis_1e-16_ohm_m2": 36.1, "resistivity_times_mean_free_path_along_worst_axis_1e-16_ohm_m2": 38.4, "spin_polarisation_of_current_percent": 16}, "ground_state": {"method": "r²SCAN", "program": "dft", "energy_above_hull_meV_per_atom": 0, "magnetic_order": "ferromagnetic"}, "notes_on_the_results": {"notes": ["The plasma frequency is 2.12 eV in the ab plane and 2.07 along c, with a root mean square of 2.11.", "The resistivity times λ is 36.1 × 10⁻¹⁶ Ω m² in the ab plane and 38.4 along c, with a harmonic mean of 36.8.", "The mean plasma frequency is 1.60 eV for the majority spin and 1.36 eV for the minority spin, which add in squares. In these sums the two spins have 0.10 and 0.16 states per eV and atom, with root-mean-square velocities of 3.68 and 2.49 × 10⁵ m/s. With one relaxation time, the current's spin polarisation is 16%, in favour of the majority spin."]}, "run_times": {"this_property": ["r²SCAN single point with band energies, 3 runs (9 atoms, 896 k-points, spin-polarised): from 38 s (bands at 160 k-points) to 72 s (bands at 320 k-points) on 16 vCPUs, summing to 2.6 min.", "BoltzTraP2, band interpolation and Boltzmann transport, 2 runs (9 atoms, 11 bands): 5 s (70 irreducible k-points) and 5 s (160 irreducible k-points) on 4 vCPUs (AMD EPYC).", "Together these used 42 vCPU-minutes."]}}